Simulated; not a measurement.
{"what": "The passage of one Pb atom through monolayer 1T-HfS₂ with one S vacancy in the upper face.", "series": ["Metals through monolayer 1T-HfS₂ with one S vacancy in the upper face (the metal changes)", "Pb through openings in monolayer 1T-HfS₂ (the opening changes)", "Pb through sheets with one chalcogen vacancy in the upper face (the sheet changes)"], "method": "Plane-wave PAW DFT in our DFT code, with a smooth cutoff about 330 eV, Gaussian smearing of 0.01 eV, a dipole correction and a search for lower electronic states at each minimum and top. Structures, and every value that names no other method, are from r²SCAN+rVV10 on Γ alone, at its own lattice constant. The values of HSE06+rVV10, rev-vdW-DF2, RPBE are single points at those structures, and not their own minima or saddles. HSE06's rVV10 has our DFT code's own fitted damping. RPBE has no dispersion. Each value under energies includes the change that r²SCAN+rVV10 gave on a Γ-centred 3×3 k-mesh. The periodic cell is neutral, with one guest, and the sheet free-standing, with no substrate, metal film or field. Energies are static, with no zero-point or thermal terms, and with collinear spin and no spin–orbit coupling.", "search": "The learned potential PET-MAD-S 1.6 proposed the structures: it dropped the atom on up to ten spots of each face (or of one, where they're alike) and put it at 16 random places in the sheet, all within 2.7 Å of the defect's middle, and relaxed 11 ways through, of which 2 had their minima relaxed in DFT. The minima and tops given here were then relaxed in r²SCAN+rVV10, with every atom free and the cell fixed, the tops by a climbing elastic band. The atom was also dropped into the widest channel in r²SCAN+rVV10 itself. The path is the lowest over all those hops, which may be joined through copies by symmetry. Hops that looked far lower than the highest weren't climbed. No path was tried on which the atom stays behind in place of one of the sheet's, so a lower route may exist.", "lab_check": "The barriers are unchecked, as we found no measured one for a metal's passage through a known opening. Against related measurements, mostly on supported sheets or bulk crystals, r²SCAN+rVV10 missed two of our marks. Taking a top under the free atom's energy plus 0.3 eV as passable, it gave 4 of 5 reported outcomes (3 of them inferred with DFT's help), but not the only one that was blocked, Au at bilayer silica. For K on graphene it gave a binding 46% (0.46 eV) stronger, and a height just over 7% lower, than those on graphite, against marks of 25% and 7%. It met our marks on 6 bond lengths in graphene's holes (1.2% off on average; 4 are EXAFS fits of N-doped carbon powders) and on adatoms' sites and magnetism (5 of 6 right, but not Co's site).", "known_errors": "The search can miss a lower path or minimum. A second one, with other random starts and twice the effort, moved 5 of 58 random cases' barriers by over 0.1 eV: one down by 0.4 eV (53%), and four up by 8 to 14%. Another learned potential led DFT to a barrier over 0.1 eV lower in 2 of 27 (by 4 to 5%), and to such a deeper minimum in 1 of 28 (by 7% of its binding). Cells about twice as large moved 10 barriers by 0.05 eV on average (1.5% of their mean, but 45% of the smallest), and their binding energies by up to 7%, though the cases that depend most on the k-mesh weren't among them. In 4 cases VASP, on the same structures, differed by up to 0.02 eV in the barrier (at most 8%) and up to 0.13 eV in the binding energy (29% of that one).", "definitions": "A minimum counts if the guest has pulled none of the sheet's atoms from its place and lies within 3.5 Å of the defect's axis, or else only where no other was found. A landing is the lowest such one that an atom dropped from that side relaxed into, which can lie within the sheet, or at which the proposed paths stopped at over 1.9 Å from the middle on that side, if the way from there has the same top. A barrier is the path's top over that landing, so it leaves out the energy to get away again afterwards. The binding energy is the free atom's and the empty sheet's, less that of the deepest minimum that counts, which needn't lie on the path. A height is over the sheet's middle plane, as that lies about the atom. The solid metal is fcc Pb.", "empty_sheet": {"cell": "Hf16S31", "unstrained_lattice_constant_A": 3.633, "faces_are_alike": false, "widest_straight_channel_radius_to_the_nuclei_A": 2.03, "cell_moment_muB": {"r²SCAN+rVV10": 0.0, "HSE06+rVV10": 0.0, "rev-vdW-DF2": 0.0, "RPBE": 0.0}, "highest_filled_and_lowest_empty_level_from_the_upper_vacuum_eV": {"r²SCAN+rVV10": [-5.13, -4.97], "HSE06+rVV10": [-5.17, -4.81]}, "about": "This is the lowest form that was found from starts near the plain cut. One whose atoms have hopped to other sites could be lower.", "largest_move_as_the_opening_relaxed_A": 0.41}, "free_atom_moment_muB": {"r²SCAN+rVV10": 2.0, "HSE06+rVV10": 2.0, "rev-vdW-DF2": 2.0, "RPBE": 2.0}, "energies": {"barrier_from_above_eV": {"r²SCAN+rVV10": 4.71, "HSE06+rVV10": 4.54, "rev-vdW-DF2": 4.44, "RPBE": 4.72}, "barrier_from_below_eV": {"r²SCAN+rVV10": 3.27, "HSE06+rVV10": 2.99, "rev-vdW-DF2": 3.22, "RPBE": 3.52}, "binding_energy_eV": {"r²SCAN+rVV10": 2.92, "HSE06+rVV10": 3.08, "rev-vdW-DF2": 2.99, "RPBE": 2.33}, "top_over_the_free_atom_eV": {"r²SCAN+rVV10": 1.79, "HSE06+rVV10": 1.46, "rev-vdW-DF2": 1.44, "RPBE": 2.39}, "deepest_minimum_over_the_solid_metal_eV": {"r²SCAN+rVV10": 0.18}, "top_over_the_solid_metal_eV": {"r²SCAN+rVV10": 4.89}, "deepest_minimum_over_an_adatom_on_the_perfect_sheet_eV": {"r²SCAN+rVV10": -1.08, "HSE06+rVV10": -1.27, "rev-vdW-DF2": -0.82, "RPBE": -0.81}, "top_over_an_adatom_on_the_perfect_sheet_eV": {"r²SCAN+rVV10": 3.63, "HSE06+rVV10": 3.27, "rev-vdW-DF2": 3.62, "RPBE": 3.91}}, "agreement": {"barrier_from_above": "The 4 functionals span 0.28 eV (6% of r²SCAN+rVV10's value), and agree on the sign.", "binding_energy": "The 4 functionals span 0.75 eV (26% of r²SCAN+rVV10's value), and agree on the sign.", "top_over_the_free_atom": "The 4 functionals span 0.95 eV (53% of r²SCAN+rVV10's value), and agree on the sign."}, "rates": {"about": "log₁₀ of the passages a second of an atom at the upper landing, by Arrhenius's law with an assumed, and not calculated, attempt frequency of 10¹³ per second. It leaves out getting away on the far side, and the atom's leaving by easier ways.", "at_100_C": {"r²SCAN+rVV10": -50.6, "HSE06+rVV10": -48.3, "rev-vdW-DF2": -47.0, "RPBE": -50.7, "spread_in_decades": 3.8}, "at_400_C": {"r²SCAN+rVV10": -22.3, "HSE06+rVV10": -21.0, "rev-vdW-DF2": -20.2, "RPBE": -22.3, "spread_in_decades": 2.1}}, "landing_from_above": {"height_A": 2.55, "nearest_neighbours_A": {"S": [2.84, 2.84], "Hf": [3.35, 3.35]}, "guest_hirshfeld_moment_muB": 0.01, "guest_bader_charge_e": 0.4, "largest_move_of_a_sheet_atom_A": 0.28, "cell_moment_muB": {"r²SCAN+rVV10": 2.0, "HSE06+rVV10": 2.0, "rev-vdW-DF2": 2.0, "RPBE": 2.0}, "about_the_moments": "On the finer k-mesh r²SCAN+rVV10 gives the cell 0.0 μB, so these moments, and the splitting of any levels, come partly from the coarser one.", "highest_filled_and_lowest_empty_level_from_the_upper_vacuum_eV": {"r²SCAN+rVV10": [-4.86, -4.77], "HSE06+rVV10": [-4.89, -4.61]}}, "landing_from_below": {"height_A": -3.18, "nearest_neighbours_A": {"S": [2.7, 2.7], "Hf": [3.1]}, "guest_hirshfeld_moment_muB": 0.0, "guest_bader_charge_e": 0.79, "largest_move_of_a_sheet_atom_A": 0.09, "cell_moment_muB": {"r²SCAN+rVV10": 0.0, "HSE06+rVV10": 0.0, "rev-vdW-DF2": 0.0, "RPBE": 0.0}, "about_the_moments": "On the finer k-mesh r²SCAN+rVV10 gives the cell 0.22 μB, so these moments, and the splitting of any levels, come partly from the coarser one.", "highest_filled_and_lowest_empty_level_from_the_upper_vacuum_eV": {"r²SCAN+rVV10": [-5.16, -5.04], "HSE06+rVV10": [-5.19, -4.89]}}, "top_of_the_path": {"height_A": -0.82, "nearest_neighbours_A": {"S": [2.49], "Hf": [2.71, 2.84]}, "guest_hirshfeld_moment_muB": 0.02, "guest_bader_charge_e": 0.13, "sheet_bonds_opened": ["Hf–S from 2.51 to 4.78 Å"], "sheet_bonds_made": ["Hf–S from 4.21 to 2.70 Å"], "largest_move_of_a_sheet_atom_A": 1.44, "cell_moment_muB": {"r²SCAN+rVV10": 2.0, "HSE06+rVV10": 2.0, "rev-vdW-DF2": 2.0, "RPBE": 2.0}, "about_the_moments": "On the finer k-mesh r²SCAN+rVV10 gives the cell 1.11 μB, so these moments, and the splitting of any levels, come partly from the coarser one.", "highest_filled_and_lowest_empty_level_from_the_upper_vacuum_eV": {"r²SCAN+rVV10": [-5.16, -4.99], "HSE06+rVV10": [-5.21, -4.84]}, "energy_of_bending_the_sheet_alone_eV": 4.28}, "path": {"about": "From above to below, in r²SCAN+rVV10, without the finer mesh. Energies count from the landing from above, and the images' include the smearing's entropy.", "steps": [{"minimum_eV": 0.0, "height_A": 2.55, "nearest_neighbours_A": {"S": [2.84, 2.84], "Hf": [3.35, 3.35]}}, {"hop": "climbed", "top_eV": 4.56, "images_height_A": [2.55, 2.21, 1.12, 0.18, -0.82, -2.23, -2.98, -3.2, -3.14], "images_eV": [0.0, 1.08, 2.8, 3.43, 4.56, 3.65, 2.33, 1.31, 1.4], "images_cell_moment_muB": [2.0, 2.0, 0.0, 2.0, 2.0, 2.0, 2.0, 2.0, 2.0], "its_dips_relaxed": [{"minimum_eV": 1.29, "height_A": -3.18, "nearest_neighbours_A": {"S": [2.7, 2.7], "Hf": [3.1]}}]}, {"minimum_eV": 1.4, "height_A": -3.14, "nearest_neighbours_A": {"S": [2.68, 2.68, 2.69]}}, {"hop": "not climbed, as it looked far lower than the highest"}, {"minimum_eV": 1.29, "height_A": -3.18, "nearest_neighbours_A": {"S": [2.7, 2.7], "Hf": [3.1]}}], "crosses_this_far_from_the_axis_A": 1.2, "higher_paths_tops_eV": [4.7]}, "structures": {"about": "Cartesian positions in Å, from r²SCAN+rVV10, of the guest and of 24 of the sheet's atoms about its way.", "cell": [[14.533, 0.0, 0.0], [-7.267, 12.586, 0.0], [0.0, 0.0, 17.0]], "empty": ["Hf -2.09 1.21 -0.27", "S -1.76 -1.01 -1.39", "Hf -3.67 4.26 0.06", "S -1.82 3.06 1.38", "S -3.79 2.19 -1.58", "Hf 0.00 -2.41 -0.27", "S 1.74 -3.10 1.38", "S 0.00 -4.37 -1.58", "Hf 2.09 1.21 -0.27", "S 3.56 0.04 1.38", "S 1.76 -1.01 -1.39", "Hf 0.00 4.20 0.01", "S 1.82 3.06 1.38", "S 0.00 2.03 -1.39", "S -1.83 5.25 -1.41", "Hf 3.64 -2.10 0.01", "Hf 3.67 4.26 0.06", "S 3.79 2.19 -1.58", "S 1.83 5.25 -1.41", "Hf -5.52 1.04 0.06", "S -3.56 0.04 1.38", "S -5.46 -1.04 -1.41", "Hf -3.64 -2.10 0.01", "S -1.74 -3.10 1.38"], "landing_from_above": ["Pb 0.00 0.96 2.33", "Hf -1.92 1.11 -0.41", "S -1.80 -1.09 -1.55", "Hf -3.67 4.22 0.06", "S -1.73 2.99 1.36", "S -3.78 2.19 -1.53", "Hf 0.00 -2.27 -0.22", "S 1.74 -3.03 1.42", "S 0.00 -4.33 -1.45", "Hf 1.92 1.11 -0.40", "S 3.45 0.05 1.34", "S 1.80 -1.09 -1.55", "Hf 0.00 4.24 -0.12", "S 1.73 2.99 1.36", "S 0.00 2.16 -1.64", "S -1.87 5.26 -1.43", "Hf 3.65 -2.11 -0.02", "Hf 3.67 4.22 0.06", "S 3.78 2.19 -1.53", "S 1.87 5.26 -1.43", "Hf -5.47 1.05 0.09", "S -3.44 0.05 1.34", "S -5.46 -1.02 -1.40", "Hf -3.65 -2.11 -0.02", "S -1.74 -3.04 1.42"], "landing_from_below": ["Pb -1.56 0.90 -3.30", "Hf -2.12 1.22 -0.26", "S -1.75 -1.07 -1.46", "Hf -3.67 4.24 0.08", "S -1.81 3.05 1.38", "S -3.86 2.23 -1.57", "Hf 0.04 -2.43 -0.22", "S 1.77 -3.11 1.39", "S 0.01 -4.37 -1.55", "Hf 2.13 1.18 -0.22", "S 3.58 0.02 1.39", "S 1.75 -1.01 -1.40", "Hf -0.02 4.24 0.01", "S 1.77 3.04 1.37", "S 0.05 2.05 -1.46", "S -1.84 5.24 -1.45", "Hf 3.68 -2.12 -0.01", "Hf 3.66 4.26 0.06", "S 3.79 2.18 -1.55", "S 1.83 5.25 -1.42", "Hf -5.51 1.06 0.08", "S -3.55 0.04 1.38", "S -5.45 -1.03 -1.45", "Hf -3.68 -2.10 0.01", "S -1.75 -3.05 1.37"], "top_of_the_path": ["Pb -0.48 0.95 -1.22", "Hf -3.14 0.62 -0.80", "S -2.07 -1.55 -1.54", "Hf -3.62 4.16 -0.24", "S -1.77 2.68 0.59", "S -4.31 2.37 -1.85", "Hf 0.02 -2.30 -0.31", "S 1.76 -3.03 1.36", "S -0.03 -4.38 -1.43", "Hf 2.24 1.20 -0.46", "S 3.46 0.04 1.37", "S 1.91 -1.12 -1.60", "Hf 0.10 4.22 -0.40", "S 1.71 3.01 1.18", "S 0.88 2.74 -2.29", "S -1.83 5.33 -1.63", "Hf 3.67 -2.09 -0.04", "Hf 3.69 4.25 0.15", "S 4.08 2.31 -1.52", "S 2.06 5.44 -1.41", "Hf -5.74 1.15 0.46", "S -3.62 0.01 1.53", "S -5.33 -0.91 -1.14", "Hf -3.66 -2.29 0.39", "S -1.58 -3.02 1.54"]}, "run_times": ["relaxation with r²SCAN+rVV10 in our DFT code (3 atoms): 8 s on 8 vCPUs (AMD EPYC).", "starting structures, relaxed by the learned potential PET-MAD-S 1.6 (47 atoms): 39 s on 4 vCPUs (AMD EPYC).", "r²SCAN+rVV10 relaxations in our DFT code, with searches for lower electronic states, 23 runs (47 to 48 atoms): 51 to 479 s each on 16 vCPUs (AMD EPYC, Intel Xeon).", "a search for resting places and paths, by the learned potential PET-MAD-S 1.6 (48 atoms): 659 s on 8 vCPUs (AMD EPYC).", "r²SCAN+rVV10 climbing elastic band in our DFT code, with a search for lower electronic states at its top, 2 runs (48 atoms): 641 to 949 s each on 16 vCPUs (AMD EPYC).", "single points in our DFT code, with searches for lower electronic states, by r²SCAN+rVV10, rev-vdW-DF2, RPBE, 5 runs (1 to 48 atoms): 110 to 987 s each on 16 vCPUs (AMD EPYC, Intel Xeon).", "HSE06+rVV10 single point in our DFT code, started from r²SCAN+rVV10's, with searches for lower electronic states, 3 runs (48 atoms): 24 to 33 s each on one H100.", "single points in our DFT code, with searches for lower electronic states, by r²SCAN+rVV10 (47 atoms): 154 s on 16 vCPUs (AMD EPYC).", "HSE06+rVV10 single point in our DFT code, started from r²SCAN+rVV10's, with searches for lower electronic states, 2 runs (1 to 47 atoms): 18 to 26 s each on one H200.", "r²SCAN+rVV10 relaxation of the solid metal in our DFT code (1 atoms): 10 s on 8 vCPUs (AMD EPYC)."]}